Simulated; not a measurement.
{"material": "amorphous In₈₈Sn₁₂ oxide", "nominal_atomic_percent": {"In": 34.38, "O": 60.94, "Sn": 4.69}, "how_its_cells_were_made": "The learned potential PET-MAD-S 1.6 cooled 6 melts of about 99 atoms (starting temperature 3200 to 3500 K) at 70 to 660 K/ps, with its pressure corrected to DFT's, to 45% of their starting temperature, and then to 300 K in a few ps. VASP, in r²SCAN+rVV10 without spin, then relaxed each glass's atoms and volume at 0 K. Springs kept the hot anions from pairing. So fast a quench leaves more disorder than a real glass has, and the composition may really crystallise or unmix.", "cell": "Number 1 of 6. One cell's values scatter about the glass's.", "atoms_in_the_cell": {"In": 34, "O": 61, "Sn": 5}, "structure": {"method": "A learned potential's quench, last relaxed in r²SCAN+rVV10 by our DFT code.", "cubic_cell_side_angstrom": 11.034, "positions_angstrom": {"In": [[8.58, 1.85, 3.13], [8.4, 8.1, 0.08], [9.33, 0.14, 0.48], [8.64, 5.37, 2.49], [9.28, 7.65, 5.33], [2.45, 7.39, 5.09], [6.71, 0.28, 9.2], [0.95, 1.81, 7.13], [8.05, 6.49, 8.3], [2.97, 7.17, 1.26], [3.48, 10.84, 3.99], [0.46, 10.14, 5.06], [9.78, 10.23, 8.41], [9.82, 4.38, 5.55], [8.75, 1.32, 6.04], [0.69, 2.2, 0.17], [2.83, 4.38, 9.05], [0.25, 8.13, 2.27], [4.72, 6.23, 6.78], [1.09, 4.91, 2.73], [4.3, 1.13, 7.18], [6.09, 2.55, 4.92], [0.07, 7.12, 8.02], [3.57, 3.43, 1.37], [2.26, 9.37, 7.59], [6.97, 9.21, 6.72], [9.23, 3.02, 9.21], [6.01, 3.42, 8.79], [4.83, 8.62, 9.33], [1.31, 9.49, 10.83], [5.99, 10.54, 1.6], [5.86, 6.15, 0.1], [6.57, 2.72, 0.96], [3.03, 3.69, 5.45]], "O": [[0.79, 8.09, 6.35], [4.14, 1.52, 5.05], [5.41, 10.36, 10.66], [4.83, 1.54, 9.2], [7.39, 2.14, 9.99], [10.26, 1.13, 9.78], [5.0, 9.73, 3.21], [10.37, 8.84, 3.98], [10.08, 2.82, 7.21], [10.75, 0.09, 6.75], [1.32, 2.55, 5.21], [7.23, 0.86, 4.47], [10.37, 1.43, 1.74], [3.72, 7.91, 7.65], [4.6, 1.4, 1.19], [5.29, 4.09, 0.05], [8.27, 3.46, 1.87], [2.61, 9.49, 5.32], [10.16, 9.25, 0.82], [10.65, 3.72, 3.62], [7.81, 4.48, 8.73], [7.47, 8.73, 4.79], [8.96, 8.5, 7.31], [9.69, 5.98, 6.9], [7.08, 8.74, 1.76], [3.08, 9.89, 9.63], [2.74, 2.99, 7.47], [1.69, 6.85, 3.24], [6.94, 6.11, 3.62], [4.63, 7.11, 4.64], [1.77, 0.43, 0.23], [7.57, 0.82, 1.48], [9.74, 6.83, 9.71], [1.12, 7.46, 0.11], [10.54, 6.03, 1.64], [4.71, 5.01, 8.51], [6.13, 2.2, 7.05], [5.58, 3.41, 2.85], [3.18, 4.46, 3.39], [10.04, 0.94, 4.38], [6.78, 7.6, 9.72], [2.19, 9.08, 1.76], [1.52, 0.17, 3.56], [6.58, 7.1, 6.96], [7.82, 6.18, 0.76], [2.42, 0.36, 7.41], [2.14, 5.14, 0.82], [8.32, 10.05, 10.04], [8.22, 3.18, 5.04], [8.04, 0.07, 7.51], [1.15, 5.57, 8.97], [1.64, 2.8, 2.03], [5.48, 10.18, 7.8], [4.89, 6.61, 2.06], [5.1, 4.39, 5.46], [4.13, 7.12, 10.57], [9.66, 6.01, 4.2], [10.6, 3.84, 10.56], [0.48, 9.14, 8.88], [2.69, 5.65, 6.18], [2.68, 2.77, 10.44]], "Sn": [[3.63, 0.67, 10.54], [6.16, 8.0, 3.43], [0.54, 1.89, 3.44], [5.08, 5.26, 3.61], [0.2, 5.75, 10.78]]}}, "density": {"method": "The volume that VASP's r²SCAN+rVV10 gave after the learned potential's quench.", "known_error": "It was 4% from the measured density (root mean square) in 45 oxide glasses and dense films.", "g_per_cm3": 6.76}, "thermal_conductivity": {"method": "Calculated by the harmonic theory of Allen and Feldman, in r²SCAN+rVV10 without spin, by our plane-wave PAW DFT code. That relaxed the cell's atoms again at its volume, to 0.003 eV/Å, and found its force constants by perturbation theory, at 500 eV and Γ. They were interpolated to 4×4×4 wavevectors, with the long-ranged forces of the Born charges. A mode's diffusivity sums its couplings to the others by the heat flux, and we gave that sum's delta function a Gaussian's standard deviation of 0.99 meV, which is four spacings of the lower half of the modes. The modes have Bose–Einstein statistics, and the structure is frozen at every temperature. Anharmonicity, the long free paths of sound waves, any electrons' heat and a film's interfaces are left out.", "known_error": "It usually reads low, and it failed its check on films. For about 55 bulk oxide glasses at room temperature, it gave a median 0.8 of the measured value, and 0.65 to 1.1 for eight in ten. About a quarter of those were measured as diffusivities, which we multiplied by our own heat capacities. For 19 oxide and nitride films the median was 0.8 too, but that range was 0.5 to 1.6, and it predicted the changes between one laboratory's films no better than assuming none. In–Zn and In–Ga–Zn oxides read 0.45 to 0.75, and no oxide of Hf or Zr could be checked. Other temperatures are nearly unchecked, and the cold values can be much lower still, as Si₃N₄'s was at 100 K.", "at_300_k_w_per_m_k": 0.791, "along_x_y_and_z_at_300_k_w_per_m_k": [0.833, 0.817, 0.724], "by_temperature_w_per_m_k": {"100 K": 0.451, "150 K": 0.59, "200 K": 0.685, "250 K": 0.748, "300 K": 0.791, "400 K": 0.843, "500 K": 0.87, "600 K": 0.887}}, "dielectric_response": {"method": "Perturbation theory in r²SCAN+rVV10 by our DFT code, on a shifted 2×2×2 mesh, with the ions' part from the harmonic modes at Γ. One soft mode can dominate that part in a cell.", "known_error": "These weren't themselves checked against measurements. In 356 oxide cells both constants were a median 2% above those of a method in VASP, whose static constant erred by about 25% against measured oxides. That one was 1.6 to 1.8 times too high for five of nine films with much La or Zr, and only 0.4 to 0.6 of the four highest measured constants, those of Nb₂O₅, SrTa₂O₆, LaLuO₃ and a bismuth borate.", "electronic_dielectric_constant": 4.47, "static_dielectric_constant": 15.9, "mean_born_charges_e": {"In": 3.26, "O": -2.15, "Sn": 4.01}}, "notes_on_the_results": {"remarks": ["3 of the 6 melts showed Bragg peaks at first, and ended amorphous only when cooled again, faster."]}, "run_times": ["r²SCAN+rVV10 relaxation, perturbation theory with a field and Allen–Feldman sums in our DFT code (100 atoms): 682 s on 16 vCPUs (AMD EPYC)."]}